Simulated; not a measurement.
{"formula": "AuN2Te", "space_group": "P-1", "property": "band gap under pressure", "method": {"name": "r²SCAN+rVV10, from cells of slightly less and more volume with the shape and atoms relaxed, at 0 K", "program": "dft", "known_error": "In our tests of r²SCAN on nine mostly stiff crystals without moments, the gap's dE/d ln V was on average 1.0 eV from the measured one and its dE/dP 7 meV per GPa, though a soft crystal's error per GPa can be many times that."}, "notes": ["Its molecules, chains or layers are only weakly bound to one another, so the modulus, and any slope per GPa, is rough.", "The slopes leave out spin–orbit coupling, which can change them.", "The remaining notes are on the crystal's structure and ground state.", "Without spin–orbit coupling, a narrow gap in r²SCAN+rVV10 of a compound of Sb, Te, Hg or Tl can be too wide as well as too narrow.", "With spin–orbit coupling a gap in r²SCAN+rVV10 is usually too narrow, so it needn't be nearer the real one than the gap without."], "caution": "Some of these results are doubtful; see the notes after them.", "values": {"gap_slope_with_pressure_meV_per_GPa": 25.7, "gap_slope_with_log_volume_eV": -0.22, "least_direct_gap_slope_with_log_volume_eV": -0.3, "hydrostatic_bulk_modulus_GPa": 8.8}, "structure": {"cell": {"a": 3.938, "b": 6.424, "c": 8.273, "alpha": 80.98, "beta": 91.47, "gamma": 93.13}, "sites": [["Au", "1a", 0, 0, 0], ["Au", "1e", 0.5, 0.5, 0], ["N", "2i", -0.1069, 0.3185, 0.399], ["N", "2i", 0.0883, 0.2103, 0.38], ["Te", "2i", 0.4918, 0.7968, 0.1756]], "relaxed_in": "r²SCAN+rVV10", "starting_structure": "a calculated one from the Alexandria database"}, "ground_state": {"method": "r²SCAN+rVV10", "program": "dft", "energy_above_hull_meV_per_atom": 64, "band_gap_eV": 1.14, "band_gap_with_spin_orbit_eV": 0.81, "magnetic_order": "none"}, "notes_on_the_results": {"notes": ["With 2% less and more volume (steps of 0.02 in ln V), and the shape and atoms relaxed, the pressure changes by +0.19 and −0.16 GPa, which is a bulk modulus of 8.8 GPa. Each 1% of volume changes a by 0.06%, b by 0.25% and c by 0.67%, and the angles too.", "The r²SCAN+rVV10 gap changes by +4 meV when squeezed and by −5 meV when stretched, so dE/d ln V is −0.22 eV and dE/dP is 25.7 meV per GPa.", "The least direct gap changes by +6 meV when squeezed and by −6 meV when stretched, so its dE/d ln V is −0.30 eV and its dE/dP is 33.7 meV per GPa.", "A slope of under 1 eV in the volume is within the method's error, so even its sign is unsure.", "The remaining notes are on the crystal's structure and ground state.", "The crystal's relaxation moved far from the starting structure."]}, "run_times": {"this_property": ["r²SCAN+rVV10 relaxation in a fixed cell, 11 runs (8 atoms, 192 k-points): from 12 s (3 steps) to 27 s (6 steps) on 16 vCPUs (AMD EPYC), summing to 3.5 min.", "r²SCAN+rVV10 single point with band energies, 3 runs (8 atoms, 48 k-points): from 4 s (bands at 77 k-points) to 8 s (bands at 83 k-points) on 16 vCPUs (AMD EPYC), summing to 18 s.", "Together these used 61 vCPU-minutes."]}}